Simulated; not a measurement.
{"material": "amorphous Ti₈₄Si₉Nb₇ oxide", "nominal_atomic_percent": {"Nb": 2.31, "O": 67.05, "Si": 2.97, "Ti": 27.68}, "how_its_cells_were_made": "The learned potential PET-MAD-S 1.6 cooled 6 melts of about 99 atoms (starting temperature 2800 to 3300 K) at 61 to 72 K/ps, with its pressure corrected to DFT's, to 45% of their starting temperature, and then to 300 K in a few ps. VASP, in r²SCAN+rVV10 without spin, then relaxed each glass's atoms and volume at 0 K. Springs kept the hot anions from pairing. So fast a quench leaves more disorder than a real glass has, and the composition may really crystallise or unmix.", "cells": 6, "density": {"method": "The volume that VASP's r²SCAN+rVV10 gave after the learned potential's quench.", "known_error": "It was 4% from the measured density (root mean square) in 45 oxide glasses and dense films.", "g_per_cm3": 3.91}, "thermal_conductivity": {"method": "Calculated by the harmonic theory of Allen and Feldman, in r²SCAN+rVV10 without spin, by our plane-wave PAW DFT code. That relaxed each cell's atoms again at its volume, to 0.003 eV/Å, and found its force constants by perturbation theory, at 500 eV and Γ. They were interpolated to 4×4×4 wavevectors, with the long-ranged forces of the Born charges. A mode's diffusivity sums its couplings to the others by the heat flux, and we gave that sum's delta function a Gaussian's standard deviation of 1.2 to 1.3 meV, which is four spacings of the lower half of the modes. The modes have Bose–Einstein statistics, and the structure is frozen at every temperature. Anharmonicity, the long free paths of sound waves, any electrons' heat and a film's interfaces are left out.", "known_error": "It usually reads low, and it failed its check on films. For about 55 bulk oxide glasses at room temperature, it gave a median 0.8 of the measured value, and 0.65 to 1.1 for eight in ten. About a quarter of those were measured as diffusivities, which we multiplied by our own heat capacities. For 19 oxide and nitride films the median was 0.8 too, but that range was 0.5 to 1.6, and it predicted the changes between one laboratory's films no better than assuming none. In–Zn and In–Ga–Zn oxides read 0.45 to 0.75, and no oxide of Hf or Zr could be checked. Other temperatures are nearly unchecked, and the cold values can be much lower still, as Si₃N₄'s was at 100 K.", "numerical_tests": "In tests on three to fourteen oxide cells each, other k-points, a higher cutoff or HSE06 moved the value at 300 K by under 2%. Twice the atoms moved Al₂O₃'s by 2%, and SiO₂'s by −1 ± 8%. VASP's force constants, with our own sum, agreed within 3% in two cells.", "cautions": ["Some of these results are doubtful; see the notes after them."], "at_300_k_w_per_m_k": 1.15, "its_standard_error_over_the_cells": 0.02, "by_cell_at_300_k_w_per_m_k": {"1": 1.07, "2": 1.23, "3": 1.21, "4": 1.13, "5": 1.14, "6": 1.15}, "thermal_diffusivity_at_300_k_mm2_per_s": 0.448, "by_temperature_w_per_m_k": {"100 K": 0.51, "150 K": 0.753, "200 K": 0.932, "250 K": 1.06, "300 K": 1.15, "400 K": 1.28, "500 K": 1.34, "600 K": 1.39}, "notes_on_the_results": {"cautions": ["In cell 6, some interpolated modes away from Γ are imaginary, and are left out."]}}, "minimum_thermal_conductivity": {"method": "Cahill and Pohl's formula, for comparison, with the speeds of sound from Voigt's averages of VASP's r²SCAN+rVV10 elastic constants. For those a learned potential proposed how the ions follow a strain.", "known_error": "For about 75 oxides and nitrides, the value at 300 K was a median 1.0 times the measured one, and 0.7 to 1.6 for eight in ten. Such cells' Young's moduli average about a fifth under the measured ones, so the speeds are probably a tenth low.", "longitudinal_and_transverse_speeds_km_per_s": [6.52, 3.51], "at_300_k_w_per_m_k": 1.2, "at_high_temperature_w_per_m_k": 1.5}, "thermodynamics": {"method": "Our harmonic sums over the same r²SCAN+rVV10 modes of our DFT code, at constant volume.", "known_error": "They weren't checked against measurements. They leave out anharmonicity, expansion, the glass transition and the configurational entropy.", "heat_capacity_j_per_g_k": {"100 K": 0.233, "150 K": 0.381, "200 K": 0.501, "250 K": 0.591, "300 K": 0.66, "400 K": 0.75, "500 K": 0.803, "600 K": 0.835}, "vibrational_entropy_at_300_k_j_per_k_and_mole_of_atoms": 16.7, "zero_point_energy_mev_per_atom": 77.3}, "vibrations": {"method": "Our sums over the same harmonic r²SCAN+rVV10 modes and Allen–Feldman diffusivities of our DFT code, with the cells pooled. A participation ratio is 1 where all atoms share a mode's energy equally.", "known_error": "They weren't checked against measurements. In four cells of various glasses, VASP's wavenumbers agreed within about 5 cm⁻¹ (root mean square). So small a cell describes the lowest band poorly, and overstates a localised mode's participation ratio.", "columns": ["per cent of the modes", "their mean diffusivity in mm²/s", "per cent of the conductivity at 300 K", "their mean participation ratio at Γ", "per cent of the infrared intensity at Γ, by the Born charges of every cell"], "by_wavenumber_per_cm": {"0 to 100": [4.7, 0.883, 12.8, 0.34, 0.7], "100 to 200": [15.1, 0.547, 24.7, 0.44, 4.1], "200 to 300": [17.6, 0.463, 22.7, 0.46, 12.9], "300 to 400": [15.7, 0.4, 15.7, 0.47, 18.7], "400 to 500": [13.6, 0.339, 10.0, 0.43, 19.8], "500 to 600": [12.2, 0.313, 6.9, 0.39, 16.7], "600 to 700": [7.8, 0.282, 3.3, 0.32, 10.6], "700 to 800": [5.1, 0.358, 2.1, 0.28, 5.5], "800 to 900": [4.1, 0.322, 1.2, 0.2, 5.7], "900 to 1000": [3.0, 0.242, 0.5, 0.1, 4.1], "1000 to 1100": [1.1, 0.175, 0.1, 0.04, 1.2]}}, "dielectric_response": {"method": "Perturbation theory in r²SCAN+rVV10 by our DFT code, on a shifted 2×2×2 mesh, with the ions' part from the harmonic modes at Γ. One soft mode can dominate that part in a cell, so these are medians over every cell.", "known_error": "These weren't themselves checked against measurements. In 356 oxide cells both constants were a median 2% above those of a method in VASP, whose static constant erred by about 25% against measured oxides. That one was 1.6 to 1.8 times too high for five of nine films with much La or Zr, and only 0.4 to 0.6 of the four highest measured constants, those of Nb₂O₅, SrTa₂O₆, LaLuO₃ and a bismuth borate.", "electronic_dielectric_constant": 5.27, "static_dielectric_constant": 27.0, "mean_born_charges_e": {"Nb": 6.32, "O": -2.58, "Si": 4.28, "Ti": 5.26}}, "run_times": ["r²SCAN+rVV10 relaxation, perturbation theory with a field and Allen–Feldman sums in our DFT code, 6 runs (97 to 101 atoms): 425 to 706 s each on 16 vCPUs (AMD EPYC)."]}